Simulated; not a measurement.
{"formula": "HgTlAt", "space_group": "P4/nmm", "property": "spin–orbit splittings at the band edges", "method": {"name": "r²SCAN with spin–orbit coupling", "program": "dft", "known_error": "In our tests on 11 semiconductors with no atom heavier than tellurium, r²SCAN's split-off energies were typically 5% under the measured ones (in Carrier and Wei, arXiv:cond-mat/0403409), while its gaps are usually too narrow, and its spin splittings have had only one test against measurement (Sakano et al., arXiv:1205.3005)."}, "notes": ["The bands, and so the gap, were made self-consistent with spin–orbit coupling, with no atom moved.", "The crystal has an inversion, which with time reversal keeps every level twofold, so no band's spins are split.", "Coordinates of k are in the reciprocal axes of the conventional cell.", "The remaining notes are on the crystal's structure and ground state.", "Nearly all the compounds of At from which the hull is built are copies of like elements' compounds, so a missing competing phase is likelier than usual.", "Spin–orbit coupling, left out unless a result names it, is strong in At. In our r²SCAN tests it raised four astatides' formation energies by 0.2 eV per At atom, lowered KAtF₄'s by as much, and narrowed the astatides' gaps by up to 0.9 eV.", "Without spin–orbit coupling, a narrow gap in r²SCAN+rVV10 of a compound of Sb, Te, Hg or Tl can be too wide as well as too narrow.", "With spin–orbit coupling a gap in r²SCAN+rVV10 is usually too narrow, so it needn't be nearer the real one than the gap without."], "caution": "Some of these results are doubtful; see the notes after them.", "structure": {"origin_choice": 2, "cell": {"a": 4.887, "c": 8.983}, "sites": [["Hg", "2a", 0.75, 0.25, 0], ["Tl", "2c", 0.25, 0.25, 0.2762], ["At", "2c", 0.25, 0.25, 0.6557]], "relaxed_in": "r²SCAN+rVV10", "starting_structure": "a guess, made by putting other elements into another crystal's structure, with its cell estimated from like compounds, by learned potentials and a fit to DFT's volumes"}, "values": {"r²SCAN_gap_without_the_coupling_eV": 0.78, "r²SCAN_gap_with_the_coupling_eV": 0.62, "valence_top_at": "near k = (0.09, 0, 0.5)", "conduction_bottom_at": "A", "valence_spin_splitting_meV": 0, "valence_spin_splitting_coefficient_α_eV_Å": 0, "conduction_spin_splitting_meV": 0, "conduction_spin_splitting_coefficient_α_eV_Å": 0}, "ground_state": {"method": "r²SCAN+rVV10", "program": "dft", "energy_above_hull_meV_per_atom": 32, "magnetic_order": "none"}, "notes_on_the_results": {"notes": ["In so narrow a gap the coupling may have inverted the bands, which this calculation doesn't check.", "Without the coupling, neither edge is a threefold level that lies clear of the other bands, so no split-off energy is given."]}, "run_times": {"this_property": ["r²SCAN single point, 2 runs (6 atoms): 7 s (75 k-points) and 14 s (192 k-points) on 4 vCPUs (Intel Xeon).", "r²SCAN single point with band energies, 2 runs (6 atoms, 75 k-points): 12 s (bands at 15 k-points) and 21 s (bands at 60 k-points) on 4 vCPUs (Intel Xeon).", "r²SCAN+SOC single point with band energies (6 atoms, 75 k-points, with a search for the band edges over many further k-points): 2.6 min on 16 vCPUs (Intel Xeon).", "Together these used 45 vCPU-minutes."]}}